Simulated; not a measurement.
{"formula": "Cu2MnGeTe2S2", "space_group": "C2", "property": "lattice thermal conductivity", "of": {"temperature_K": 300}, "method": {"name": "the phonons' Boltzmann equation with three-phonon, four-phonon and isotope scattering but none by spins, and wave-like tunnelling between branches, on forces from r²SCAN", "program": "The DFT code, phono3py 4.13 and FourPhonon 1.3, with our own scripts for the force constants", "known_error": "In our test of r²SCAN near 300 K on 44 crystals that are bonded in three dimensions, it lay typically 13% above single crystals' measured values and 50% above polycrystals', and one in ten was off by a factor of 2. None of those was a metal or a magnet, or held hydrogen."}, "notes": ["Te and S are ordered here on sites with like surroundings, over which a real sample may mix them at random. The conductivity is the ordered model's. Scattering by disorder is left out, so the disordered alloy's may be several times lower, above all where it mixes unlike masses.", "The conductivity is a mean over directions, for the perfect lattice as it is at 0 K, whether or not that survives to this temperature.", "The force constants were fitted to the forces in 86 randomly displaced supercells, with Born charges found by perturbation theory with PBEsol+U, on the crystal as relaxed in that, with a U of 3.9 eV on Mn.", "The strongest bonds set the cubic forces' share, which says little of a loosely held atom.", "The carriers' medians are weighted by the heat that each mode carries, and that of the free path needn't be the product of the other two. These medians follow whichever modes still carry the heat, so more scattering can raise them.", "Branches are counted from the lowest at each wavevector.", "The phonons' mesh has 1,430 wavevectors, and a listed mode's share of the heat is that of all its equivalent wavevectors together. The modes nearest Γ also stand for the longer waves that the mesh misses, so their shares, and those of the lowest frequencies, depend on the mesh.", "Tunnelling between branches is in the conductivity, and is left out of the shares of the heat and of the medians.", "The heat capacity and the diffusivity too are the vibrations' alone.", "Wavevectors q are in the reciprocal axes of the conventional cell.", "The values leave out spin–orbit coupling.", "The remaining notes are on the crystal's structure and ground state.", "r²SCAN can choose the wrong magnetic order, or give one to a crystal that really has none."], "caution": "The crystal's structure or ground state is in some doubt; see the notes after the results.", "structure": {"cell": {"a": 12.451, "b": 5.735, "c": 5.756, "beta": 116.05}, "sites": [["Cu", "4c", 0.2496, 0, 0.3016], ["Mn", "2a", 0, 0.5437, 0], ["Ge", "2b", 0, 0.9681, 0.5], ["Te", "4c", 0.1365, 0.237, 0.8784], ["S", "4c", 0.1272, 0.7549, 0.3899]], "relaxed_in": "r²SCAN", "starting_structure": "a calculated one from the Open Quantum Materials Database"}, "values": {"conductivity_W_per_m_K": 4.6, "conductivity_by_axis_W_per_m_K": {"a": 4.7, "b": 4.7, "c": 4.8}, "principal_conductivities_W_per_m_K": [4.4, 4.7, 4.9], "isotopically_pure_conductivity_W_per_m_K": 4.7, "conductivity_in_100_nm_grains_W_per_m_K": 2.2, "conductivity_by_axis_within_one_100_nm_grain_W_per_m_K": {"a": 2.2, "b": 2.3, "c": 2.4}, "frequency_below_which_heat_is_carried_in_100_nm_grains_cm-1": {"50%": 42, "90%": 81}, "percent_of_heat_by_the_lowest_three_branches_in_100_nm_grains": 81, "lattice_thermal_diffusivity_mm2_per_s": 2.8, "isochoric_heat_capacity_MJ_per_m3_K": 1.68, "heat_carriers": {"median_free_path_nm": 110, "median_speed_km_per_s": 2.1, "median_lifetime_ps": 42, "percent_of_heat_capacity_that_carries_half_the_heat": 0.47}, "frequency_below_which_heat_is_carried_cm-1": {"50%": 32, "90%": 57}, "percent_of_heat_by_frequency_cm-1": {"0 to 20": 27, "20 to 30": 20, "30 to 40": 20, "40 to 50": 19, "50 to 60": 6, "60 to 70": 3, "70 to 80": 1, "80 to 90": 1, "over 90": 4}, "percent_of_heat_by_branch": {"1": 36, "2": 30, "3": 25, "4": 2, "5": 1, "6": 1, "7 to 24": 5}, "modes_that_carry_the_most_heat": [{"branch": 3, "at": "q = (0, 1/13, 0)", "equivalent_wavevectors": 2, "frequency_cm-1": 18, "speed_km_per_s": 4.0, "lifetime_ps": 200, "percent_of_heat": 3.2}, {"branch": 3, "at": "q = (1/5, 0, 0)", "equivalent_wavevectors": 2, "frequency_cm-1": 23, "speed_km_per_s": 3.9, "lifetime_ps": 130, "percent_of_heat": 2.6}, {"branch": 1, "at": "q = (0, 0, 1/11)", "equivalent_wavevectors": 2, "frequency_cm-1": 12, "speed_km_per_s": 2.5, "lifetime_ps": 310, "percent_of_heat": 2.5}, {"branch": 3, "at": "q = (1/5, 1/13, −1/11)", "equivalent_wavevectors": 4, "frequency_cm-1": 35, "speed_km_per_s": 4.3, "lifetime_ps": 54, "percent_of_heat": 2.2}, {"branch": 1, "at": "q = (1/5, 1/13, 0)", "equivalent_wavevectors": 4, "frequency_cm-1": 13, "speed_km_per_s": 1.9, "lifetime_ps": 260, "percent_of_heat": 2.1}, {"branch": 3, "at": "q = (1/5, 1/13, 0)", "equivalent_wavevectors": 4, "frequency_cm-1": 32, "speed_km_per_s": 4.1, "lifetime_ps": 55, "percent_of_heat": 2.0}, {"branch": 3, "at": "q = (1/5, 0, −1/11)", "equivalent_wavevectors": 2, "frequency_cm-1": 27, "speed_km_per_s": 4.2, "lifetime_ps": 82, "percent_of_heat": 2.0}, {"branch": 2, "at": "q = (0, 1/13, 0)", "equivalent_wavevectors": 2, "frequency_cm-1": 12, "speed_km_per_s": 2.5, "lifetime_ps": 260, "percent_of_heat": 1.7}], "heat_capacity_weighted_anharmonic_linewidth_percent_of_frequency": 2.4, "cubic_forces_at_classical_thermal_displacements_percent_of_harmonic": 22, "four_phonon_percent_of_heat_carrying_phonons_scattering": 13, "tunnelling_percent_of_conductivity": 2}, "ground_state": {"method": "r²SCAN", "program": "dft", "energy_above_hull_meV_per_atom": 69, "magnetic_order": "antiferromagnetic"}, "notes_on_the_results": {"notes": ["The direction of the lowest principal value lies 26° from the normal to b and c.", "The forces are those of the antiferromagnetic state that was calculated, at 0 K. Its spins then have less symmetry than the crystal, so the fit averages the force constants over their domains, and misses the harmonic forces by 0.9%. Heat that the spins carry is left out, and so is their scattering of phonons. That scattering would lower the lattice's part, above all where the spins are disordered. In our test at 300 K, MnF₂, MnO and MnTe, and NiO and Fe₂O₃ with a U, came out at 0.7 to 1.4 times their measured conductivities, but Cr₂O₃ at 3.4 times.", "The conductivity would be 16% higher without four-phonon scattering, and 1% lower in the relaxation-time approximation.", "Our own correction for the longest sound waves, which phono3py's mesh samples poorly, gives 15% of the conductivity.", "The grains' walls are taken to scatter every phonon. The conductivity in grains includes 0.08 W/(m K) of tunnelling, which was calculated again with the walls' scattering added to the modes' widths. The values by axis within one grain include tunnelling.", "By the fitted force constants, the lowest optical mode at Γ is 60 cm⁻¹, with 45% of its kinetic energy on Te, 29% on Cu and 18% on Mn; and the lowest mode of the waves that double the cell, at q = (1/2, 1/2, 1/2), is 45 cm⁻¹, with 46% of its kinetic energy on Te and 33% on Cu. A mode can be low because its atoms are heavy, so these shares needn't show which atom is held most loosely.", "A separate calculation of its harmonic spectrum, by frozen waves, found no imaginary mode at its own wavevectors.", "The remaining notes are on the crystal's structure and ground state.", "Without a U, the gap in r²SCAN of a compound with moments on an open d shell can be several times too narrow."]}, "run_times": {"this_property": ["Drawing of randomly displaced supercells: 1 s on 4 vCPUs (Intel Xeon).", "r²SCAN single point, 90 runs (spin-polarised): from 10 s (48 atoms, 6 k-points) to 3.5 min (80 atoms, 12 k-points) on 16 vCPUs, summing to 82 min.", "PBEsol+U single point, 4 runs (16 atoms, spin-polarised): from 14 s (18 k-points, light settings) to 42 s (32 k-points) on 4 vCPUs (Intel Xeon), summing to 1.9 min.", "PBEsol+U single point, 2 runs (16 atoms, spin-polarised): 17 s (144 k-points) and 43 s (126 k-points) on 16 vCPUs.", "PBEsol+U search for the lowest filling of the orbitals, 2 runs (16 atoms, 12 k-points, spin-polarised, light settings): 20 to 29 s each on 4 vCPUs (Intel Xeon).", "PBEsol+U relaxation (16 atoms, 60 k-points, spin-polarised, 6 steps): 55 s on 16 vCPUs (Intel Xeon).", "PBEsol+U single point with band energies, 2 runs (16 atoms, 126 k-points, spin-polarised): 17 s (bands at 22 k-points) and 2.2 min (bands at 226 k-points) on 16 vCPUs.", "PBEsol+U DFPT permittivity and Born charges with their ground state (16 atoms, 126 k-points, further k-points of its own for the field's response, spin-polarised): 6.0 min on 16 vCPUs (AMD EPYC).", "phono3py and FourPhonon, phonon Boltzmann transport with three-phonon scattering and randomly sampled four-phonon processes, after a fit of force constants to given forces (8 atoms, 1,430 three-phonon q-points): 5.1 min on 16 vCPUs (Intel Xeon).", "Together these used 26 vCPU-hours."]}}